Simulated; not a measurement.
{"formula": "Ca3MgO4", "space_group": "Cmmm", "property": "large polarons", "method": {"name": "r²SCAN, by Fröhlich's model and Feynman's solution of it, from the band masses, the Born charges and the vibrations at Γ", "program": "dft", "known_error": "In our tests on six simple semiconductors and halides, the electrons' coupling lay within 20% of the value that follows from measurements in five (listed by Devreese, arXiv:cond-mat/0004497) and was half of it in CuCl (whose measured phonon we took from memory), and holes, edges of d or f bands and compounds of Pb, Bi or Po weren't tested."}, "notes": ["Masses are in electron masses, at the polar phonons' energy from each band edge, and α is the Fröhlich coupling. The model leaves out short-range forces, which can trap a carrier whatever its α.", "Here k is in the reciprocal vectors of the cell that is given.", "The remaining notes are on the crystal's structure and ground state.", "The gap in r²SCAN is typically 20 to 30% too narrow, by our tests."], "values": {"electron_frohlich_coupling": 2.69, "electron_polaron_binding_meV": 189, "electron_polaron_mass_m_e": 1.1, "hole_frohlich_coupling": 4.11, "hole_polaron_binding_meV": 296, "hole_polaron_mass_m_e": 4.4, "mean_longitudinal_polar_phonon_meV": 68}, "structure": {"cell": {"a": 6.602, "b": 9.329, "c": 3.302}, "sites": [["Ca", "2a", 0, 0, 0], ["Ca", "4f", 0.25, 0.25, 0.5], ["Mg", "2b", 0.5, 0, 0], ["O", "4h", 0.2641, 0, 0.5], ["O", "4i", 0, 0.2577, 0]], "relaxed_in": "r²SCAN", "starting_structure": "a calculated one from the Alexandria database"}, "ground_state": {"method": "r²SCAN", "program": "dft", "energy_above_hull_meV_per_atom": 85, "magnetic_order": "none"}, "notes_on_the_results": {"notes": ["ε∞ is 3.48 and ε₀ is 17.7, and 1/ε∞ − 1/ε₀, as a mean over directions, is 0.231. The longitudinal polar modes that screen most lie between 43 and 75 meV.", "Electrons, at the zone-boundary point k = (0, 1, 0.5): the conductivity mass is 0.65, and α uses ⟨√m⟩² = 0.66. Summed over the polar modes, α is 2.69, and with a mean phonon of 68 meV the length √(ħ/2mω) is 9.2 Å. The polaron is bound by 189 meV, and its mass is 1.1. Another valley at Γ, 0.07 eV further from the gap, is left out.", "Holes, at Γ: the conductivity mass is 1.5, and α uses ⟨√m⟩² = 1.6, over 3 bands. Summed over the polar modes, α is 4.11, and with a mean phonon of 68 meV the length √(ħ/2mω) is 6.0 Å. The polaron is bound by 296 meV, and its mass is 4.4. The bands' mixing, which is left out, would make the polaron heavier. By direction and band, the masses run from about 0.38 to 3.5 or more, so one mass stands for them only roughly."]}, "run_times": {"this_property": ["r²SCAN DFPT Γ-point phonons, permittivity and Born charges with their ground state (8 atoms, 96 k-points, further k-points of its own for the field's response): 14 s on 16 vCPUs (AMD EPYC).", "r²SCAN single point with band energies, 4 runs (8 atoms, 96 k-points): from 5 s (bands at 4 k-points) to 9 s (bands at 56 k-points) on 4 vCPUs (AMD EPYC), summing to 29 s.", "Together these used 5.7 vCPU-minutes."]}}